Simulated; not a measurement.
{"formula": "Sb2(SO4)3", "space_group": "R-3", "property": "spin–orbit splittings at the band edges", "method": {"name": "r²SCAN with spin–orbit coupling", "program": "dft", "known_error": "In our tests on 11 semiconductors with no atom heavier than tellurium, r²SCAN's split-off energies were typically 5% under the measured ones (in Carrier and Wei, arXiv:cond-mat/0403409), while its gaps are usually too narrow, and its spin splittings have had only one test against measurement (Sakano et al., arXiv:1205.3005)."}, "notes": ["The bands, and so the gap, were made self-consistent with spin–orbit coupling, with no atom moved.", "The crystal has an inversion, which with time reversal keeps every level twofold, so no band's spins are split.", "Coordinates of k are in the reciprocal axes of the conventional cell.", "The remaining notes are on the crystal's structure and ground state.", "The gap in r²SCAN is typically 20 to 30% too narrow, by our tests.", "With spin–orbit coupling a gap in r²SCAN is usually too narrow, so it needn't be nearer the real one than the gap without."], "caution": "The crystal's structure or ground state is in some doubt; see the notes after the results.", "structure": {"cell": {"a": 9.461, "c": 20.737}, "sites": [["Sb", "6c", 0, 0, 0.1295], ["Sb", "6c", 0, 0, 0.3618], ["S", "18f", -0.0092, 0.251, 0.7496], ["O", "18f", -0.0081, 0.8162, 0.187], ["O", "18f", 0.0109, 0.2496, 0.0857], ["O", "18f", 0.0355, 0.5137, 0.0687], ["O", "18f", 0.0713, 0.1968, 0.6996]], "relaxed_in": "r²SCAN", "starting_structure": "a calculated one from the Materials Project"}, "values": {"r²SCAN_gap_without_the_coupling_eV": 4.92, "r²SCAN_gap_with_the_coupling_eV": 4.78, "valence_top_at": "zone-boundary point k = (0, 0, 1.5)", "conduction_bottom_at": "zone-boundary point k = (0, 0.5, 1)", "valence_spin_splitting_meV": 0, "valence_spin_splitting_coefficient_α_eV_Å": 0, "conduction_spin_splitting_meV": 0, "conduction_spin_splitting_coefficient_α_eV_Å": 0}, "ground_state": {"method": "r²SCAN", "program": "dft", "energy_above_hull_meV_per_atom": 21, "magnetic_order": "none"}, "notes_on_the_results": {"notes": ["Without the coupling, neither edge is a threefold level that lies clear of the other bands, so no split-off energy is given.", "The remaining notes are on the crystal's structure and ground state.", "The crystal's relaxation moved far from the starting structure.", "The crystal lies 21 meV per atom above another structure of this formula, one from OQMD in space group P2_1/c."]}, "run_times": {"this_property": ["r²SCAN+SOC single point with band energies (34 atoms, 3×3×3 k-mesh, with a search for the band edges over many further k-points): 16 s on 16 vCPUs (AMD EPYC)."]}}